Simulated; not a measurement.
{"formula": "Al(OH)3", "space_group": "P2_1/c", "property": "spin–orbit splittings at the band edges", "method": {"name": "r²SCAN with spin–orbit coupling", "program": "dft", "known_error": "In our tests on 11 semiconductors with no atom heavier than tellurium, r²SCAN's split-off energies were typically 5% under the measured ones (in Carrier and Wei, arXiv:cond-mat/0403409), while its gaps are usually too narrow, and its spin splittings have had only one test against measurement (Sakano et al., arXiv:1205.3005)."}, "notes": ["The bands, and so the gap, were made self-consistent with spin–orbit coupling, with no atom moved.", "The crystal has an inversion, which with time reversal keeps every level twofold, so no band's spins are split.", "Coordinates of k are in the reciprocal axes of the conventional cell.", "The remaining notes are on the crystal's structure and ground state.", "The gap in r²SCAN+rVV10 is typically 20 to 30% too narrow, by our tests."], "values": {"r²SCAN_gap_without_the_coupling_eV": 6.41, "r²SCAN_gap_with_the_coupling_eV": 6.41, "valence_top_at": "near k = (0.27, 0.04, −0.15)", "conduction_bottom_at": "Γ", "valence_spin_splitting_meV": 0, "valence_spin_splitting_coefficient_α_eV_Å": 0, "conduction_spin_splitting_meV": 0, "conduction_spin_splitting_coefficient_α_eV_Å": 0}, "structure": {"cell": {"a": 4.814, "b": 8.611, "c": 5.038, "beta": 107.03}, "sites": [["Al", "4e", 0.027, 0.1659, 0.0431], ["O", "4e", 0.1781, 0.669, 0.188], ["O", "4e", 0.2297, 0.5177, 0.6941], ["O", "4e", 0.2593, 0.1971, 0.8094], ["H", "4e", 0.2245, 0.5399, 0.8821], ["H", "4e", 0.3853, 0.1162, 0.7764], ["H", "4e", 0.3868, 0.6805, 0.2539]], "relaxed_in": "r²SCAN+rVV10", "starting_structure": "a calculated one from the Materials Project"}, "ground_state": {"method": "r²SCAN+rVV10", "program": "dft", "energy_above_hull_meV_per_atom": 15, "magnetic_order": "none"}, "notes_on_the_results": {"notes": ["Without the coupling, neither edge is a threefold level that lies clear of the other bands, so no split-off energy is given.", "The remaining notes are on the crystal's structure and ground state.", "The crystal lies 15 meV per atom above another structure of this formula, one from the Materials Project in space group P2_12_12_1."]}, "run_times": {"this_property": ["r²SCAN single point (28 atoms, 48 k-points): 9 s on 4 vCPUs (AMD EPYC).", "r²SCAN single point (28 atoms, 210 k-points): 8 s on 16 vCPUs (AMD EPYC).", "r²SCAN single point with band energies (28 atoms, 48 k-points, bands at 120 k-points): 9 s on 16 vCPUs (AMD EPYC).", "r²SCAN single point with band energies (28 atoms, 48 k-points, bands at 15 k-points): 10 s on 4 vCPUs (Intel Xeon).", "r²SCAN+SOC single point with band energies (28 atoms, 48 k-points, with a search for the band edges over many further k-points): 11 s on 16 vCPUs (AMD EPYC).", "Together these used 8.7 vCPU-minutes."]}}